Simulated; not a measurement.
{"formula": "K2TbErTe4", "space_group": "P2/m", "property": "effective masses", "method": {"name": "r²SCAN+rVV10 without spin–orbit coupling or phonons, as the bare bands' conductivity masses, averaged over each edge's carriers at 300 K", "program": "Our DFT code and BoltzTraP2 26.3.1", "known_error": "We have no test with 4f electrons in the core, and in our tests against HSE06 with spin–orbit coupling, r²SCAN's mean masses were 8% off for the electrons of 12 semiconductors and 13% off for the holes of nine, which were mostly too light."}, "notes": ["A carrier's mass is the harmonic mean over directions.", "The distance to the next band is the least at one k-point, among the states within 0.1 eV of the edge.", "Spin–orbit coupling on its heavy atoms can change the masses markedly.", "Real 4f levels, which are left out, can lie within the gap, and then take the place of a band edge.", "Coordinates of k are in the reciprocal axes of the conventional cell.", "The remaining notes are on the crystal's structure and ground state.", "Tb and Er are calculated as trivalent, with their 4f electrons held in the core, so those moments and levels are left out. Their PAW files are pslibrary's, regenerated with an added f projector that was set by agreement with VASP.", "The gap in r²SCAN+rVV10 is typically 20 to 30% too narrow, by our tests.", "With spin–orbit coupling a gap in r²SCAN+rVV10 is usually too narrow, so it needn't be nearer the real one than the gap without.", "The ground state's values with spin–orbit coupling are our DFT code's without it, plus the changes that VASP finds in r²SCAN, since our DFT code can't add it with our PAW files that hold 4f electrons in the core."], "caution": "The crystal's structure or ground state is in some doubt; see the notes after the results.", "values": {"electron_mass_mₑ": 0.5, "electron_masses_by_direction_mₑ": {"along b": 0.42, "at 3° from a": 0.43, "at 3° from the normal to the ab plane": 0.76}, "electron_density_of_states_mass_mₑ": 1.1, "effective_density_of_conduction_states_at_300_K_per_cm3": 3e+19, "conduction_bottom_at": "zone-boundary point k = (0.5, 0.5, −0.5)", "distance_to_the_next_conduction_band_eV": 0.01, "hole_mass_mₑ": 0.51, "hole_masses_by_direction_mₑ": {"along a": 0.37, "along b": 0.37, "normal to the ab plane": 2.2}, "hole_density_of_states_mass_mₑ": 0.99, "effective_density_of_valence_states_at_300_K_per_cm3": 2.5e+19, "valence_top_at": "Γ", "distance_to_the_next_valence_band_eV": 0.0}, "structure": {"cell": {"a": 7.7, "b": 4.444, "c": 8.496, "beta": 107.6}, "sites": [["K", "1a", 0, 0, 0], ["K", "1e", 0.5, 0.5, 0], ["Tb", "1f", 0, 0.5, 0.5], ["Er", "1g", 0.5, 0, 0.5], ["Te", "2m", 0.2401, 0, 0.7117], ["Te", "2n", 0.2658, 0.5, 0.2898]], "relaxed_in": "r²SCAN+rVV10", "starting_structure": "a calculated one from the Alexandria database"}, "ground_state": {"method": "r²SCAN+rVV10", "program": "our DFT code", "energy_above_hull_meV_per_atom": 0, "magnetic_order_without_4f_moments": "none"}, "notes_on_the_results": {"notes": ["The conduction band comes within 0.02 eV of its bottom at Γ too.", "Two bands meet at the valence top, to within 5 meV.", "The remaining notes are on the crystal's structure and ground state.", "The ground state's band edges weren't searched for again with spin–orbit coupling, so its gap with that may be too wide."]}, "run_times": {"this_property": ["Our DFT code, r²SCAN+rVV10 single point with band energies, 6 runs (8 atoms, 32 k-points): from 6 s (bands at 63 k-points) to 21 s (bands at 320 k-points) on 16 vCPUs, summing to 93 s.", "BoltzTraP2, band interpolation and Boltzmann transport (8 atoms, 5 bands, 649 irreducible k-points): 24 s on 4 vCPUs (AMD EPYC).", "Together these used 26 vCPU-minutes."]}}